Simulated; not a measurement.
{"formula": "Y2Ni2Si", "space_group": "C2/c", "property": "optical response and colour of a metal", "method": {"name": "r²SCAN", "program": "dft", "known_error": "In our tests on 21 metals, its reflectance near 633 nm missed the measured one by 4 percentage points in the median, but by 19 to 28 in copper, TiN and AuAl₂, and in an earlier test by 38 in VN."}, "notes": ["The spectrum is that of independent particles, without local fields or spin–orbit coupling. The free electrons' damping isn't calculated, but taken as 0.1 eV. The transitions between bands are smeared by 0.1 eV, and their lifetimes, which would smooth peaks and dips, are left out.", "A reflectance is a flat surface's at normal incidence, and the colour is that of its mirror reflection in daylight. They and ε are means over polarisations. The film is free-standing and has that mean ε, and the sunlight is AM1.5G. The sphere is far smaller than the wavelength, and a value for a range is a mean over photon energy.", "The lowest plasmon is taken as the first energy at which ε₁ rises through zero with an ε₂ under 2, or under 5 if that zero is sharp. The strongest peak of energy loss can lie far higher. Over 8 eV ε₁ often grazes zero, so the plasmon can be many eV wide, and another zero could have counted. Its energy hasn't been tested against measurement."], "caution": "The crystal's structure or ground state is in some doubt; see the notes after the results.", "values": {"unscreened_plasma_energy_of_free_electrons_eV": 2.34, "least_unscreened_plasma_energy_over_polarisations_eV": 2.07, "polarisation_of_plasmon_and_onset": "in the direction in which the crystal conducts best", "lowest_plasmon_eV": 14.76, "interband_onset_eV": null, "reflectance_percent": {"450 nm": 49, "550 nm": 49, "633 nm": 55, "650 nm": 56}, "permittivity_at_633_nm": {"ε1": -2.7, "ε2": 18}, "interband_ε2": {"0.5 eV": 82, "0.75 eV": 49, "1 eV": 31, "1.25 eV": 25, "1.5 eV": 25, "2 eV": 17, "3 eV": 11, "5 eV": 7.0}, "plasmonic_quality_−ε1/ε2_at_633_nm": 0.15, "colour_CIELAB": {"L*": 76, "a*": 4, "b*": 1, "C*": 4}, "sunlight_absorbed_by_an_opaque_piece_percent": 43, "daylight_through_a_10_nm_film_percent": 29, "width_of_hyperbolic_range_eV": 0.0, "absorption_of_a_small_sphere_in_water_um2_per_um3": {"400 to 700 nm": 19, "700 to 1350 nm": 5.3}, "mean_interband_ε2_from_800_to_2500_nm": 38}, "structure": {"cell": {"a": 9.042, "b": 5.345, "c": 7.532, "beta": 102.85}, "sites": [["Y", "8f", 0.1516, 0.1308, 0.152], ["Ni", "8f", 0.1275, 0.372, 0.4999], ["Si", "4e", 0, 0.6304, 0.25]], "relaxed_in": "r²SCAN", "starting_structure": "a calculated one from the Alexandria database"}, "ground_state": {"method": "r²SCAN", "program": "dft", "energy_above_hull_meV_per_atom": 20, "magnetic_order": "none"}, "notes_on_the_results": {"notes": ["The free electrons' plasma energy is 2.34 eV (2.7 at 6° from c, 2.2 along b and 2.1 nearly perpendicular to the bc plane). The plasmon is given for light polarised in the direction in which the crystal conducts best. That polarisation's ε₁ first rises through zero at 0.15 eV, but with an ε₂ of 383 that is too damped to count as a plasmon. The lowest zero that is sharp, or has little loss, is the plasmon at 14.76 eV.", "For light polarised in the direction in which the crystal conducts best, the ε₂ of the transitions between bands is already over 1 at 0.3 eV, the lowest energy that is looked at, so no onset is given. A clear window, in which it stays under 1 just above the plasmon, is looked for only where the plasmon lies under 5 eV.", "At 633 nm, depending on the polarisation, the reflectance runs from 52 to 58%, a contrast of 6 points.", "The absorption of a small sphere of it in water has no strong, clear peak between 0.5 and 5 eV, but rises to 66 μm² per μm³ by 5 eV. The sphere's plasmon needs ε₁ near −3.5 and a small ε₂.", "From 2.73 eV to 4.57 eV, ε₁ is negative for one polarisation and positive for another, and that is the widest of several such stretches. But to count as hyperbolic it has to be larger in size than ε₂ in both, and no such range is 0.05 eV wide. Within that stretch it comes nearest at 4.02 eV, where ε is −1.7 + 7.7i along a and 1.8 + 8.0i along b.", "The remaining notes are on the crystal's structure and ground state.", "Another structure of this formula, one built by analogy with a form of Y₂Ni₂Sn, in space group Immm, lies 11 meV per atom below the crystal."]}, "run_times": {"this_property": ["r²SCAN single point with independent-particle optics (10 atoms, 320 k-points, 80-point k-mesh for the optics, 157 bands, k·p interpolation between the k-points): 4.7 min on 4 vCPUs (Intel Xeon)."]}}